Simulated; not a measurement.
{"formula": "Sr3Mn2Cu2P4", "space_group": "P-3m1", "property": "band gap", "method": {"name": "HSE06, without phonons or spin–orbit coupling", "program": "dft", "known_error": "In our tests on 44 magnetic insulators of 3d metals, HSE06 missed the measured gap, mostly an edge of absorption, by 0.7 eV on average, and was usually too wide."}, "notes": ["HSE06 can hold up moments and open a false gap in a compound that is really a metal, as many with one d electron or a mixed valence are.", "The remaining notes are on the crystal's structure and ground state.", "A non-collinear magnetic order, of which none was calculated, may be lower.", "r²SCAN can give a metal moments that are too large, or that the real one lacks, and can choose the wrong order."], "caution": "The crystal's structure or ground state is in some doubt; see the notes after the results.", "values": {"band_gap_eV": 0.48, "gap_type": "indirect", "valence_top_at": "Γ", "conduction_bottom_at": "M", "least_direct_gap_eV": 1.51, "least_direct_gap_at": "Γ"}, "structure": {"cell": {"a": 4.124, "c": 15.597}, "sites": [["Sr", "1a", 0, 0, 0], ["Sr", "2c", 0, 0, 0.2721], ["Mn", "2d", "1/3", "2/3", 0.4475], ["Cu", "2d", "1/3", "2/3", 0.8634], ["P", "2d", "1/3", "2/3", 0.136], ["P", "2d", "1/3", "2/3", 0.6013]], "relaxed_in": "r²SCAN", "starting_structure": "a calculated one from the Alexandria database"}, "ground_state": {"method": "r²SCAN", "program": "dft", "energy_above_hull_meV_per_atom": 8, "band_gap_eV": 0.0, "magnetic_order": "antiferromagnetic"}, "notes_on_the_results": {"notes": ["The remaining notes are on the crystal's structure and ground state.", "The ground state's bands, in r²SCAN, touch or overlap only slightly, and that functional can close a real gap."]}, "run_times": {"this_property": ["HSE06 single point with band energies (11 atoms, 98 k-points, bands at 4 k-points, spin-polarised): 84 s on 16 vCPUs (AMD EPYC).", "HSE06 single point (11 atoms, 98 k-points, spin-polarised): 43 s on 16 vCPUs (AMD EPYC).", "Together these used 34 vCPU-minutes."]}}